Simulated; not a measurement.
{"formula": "SrTaO3", "space_group": "P4/mbm", "property": "Bader charges", "method": {"name": "r²SCAN, with Bader's analysis of the density", "program": "our DFT code", "known_error": "In our tests on over 100 crystals, our DFT code's and VASP's mean charges of an element differed by 0.01 e in the median, and by about 0.3 e at most, in perchlorates, where our DFT code's match a calculation with all the electrons."}, "notes": ["A Bader charge is not an oxidation state: in a salt it's usually smaller, and in an alloy it also counts how the atoms share the space.", "Our own script averages the atoms' charges, and gives any maximum of the density on a bond between two like atoms of a non-metal or metalloid to those atoms.", "Electrons between the atoms, as in an electride, count as an atom's unless the density has a maximum there.", "The values leave out spin–orbit coupling."], "structure": {"cell": {"a": 5.68, "c": 4.047}, "sites": [["Sr", "2c", 0, 0.5, 0.5], ["Ta", "2a", 0, 0, 0], ["O", "2b", 0, 0, 0.5], ["O", "4g", 0.2252, 0.7252, 0]], "relaxed_in": "r²SCAN", "starting_structure": "a calculated one from the Alexandria database"}, "values": {"mean_charges_e": {"Sr": 1.62, "Ta": 2.59, "O": -1.4}, "mean_basin_volumes_Å3": {"Sr": 16.3, "Ta": 9.9, "O": 13.0}}, "ground_state": {"method": "r²SCAN", "program": "our DFT code", "energy_above_hull_meV_per_atom": 72, "magnetic_order": "none"}, "run_times": {"this_property": ["Our DFT code, r²SCAN single point with Bader charges (10 atoms, 648 k-points): 14 s on 4 vCPUs (AMD EPYC)."]}}